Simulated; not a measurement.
{"series": "Cu(Me-amd)* + H* → Cu* + HMe-amd* (HMe-amd is N,N'-dimethylacetamidine, C4H10N2) (Me-amd is N,N'-dimethylacetamidinate, C4H9N2), on the clean faces of conductors", "what_changes": "the face", "about": "These values are gathered from the members' own records, and the series may have further members that aren't given here. A pair of members is compared in the methods that have both. The methods disagree on it if two put it in opposite orders, each by more than any stated margin, and it's otherwise too close to tell if one is within that margin. Signs are counted likewise. A percentage is null where the mean size is within the margin. Agreement between methods doesn't show that they're right.", "quantities": [{"quantity": "the reaction's energy, in eV", "methods_and_checks": ["Plane-wave PAW DFT. rev-vdW-DF2 made the structures and vibrations, from starts that learned potentials proposed, and r²SCAN+rVV10, optB88-vdW and RPBE are single points on those structures. optB88-vdW is close kin to rev-vdW-DF2, so their agreement shows little, and RPBE has no dispersion, so it binds large fragments too weakly. A star marks what is adsorbed. Each fragment is alone in its cell on a clean face, where a film that grows is crowded and rough. Energies are electronic, with no zero-point energy unless they say so. Against 9 binding energies of H, O and small molecules on Ru, Rh and Ir, derived from measurements, the mean absolute error was 0.33 eV (29% of the mean size) in rev-vdW-DF2, 0.49 (43%) in r²SCAN+rVV10, 0.33 (29%) in optB88-vdW and 0.29 (25%) in RPBE. In rev-vdW-DF2, all of them were too strong. RPBE's error is mostly that of NH₃ and two alkanes, which it binds too weakly or not at all. In rev-vdW-DF2, 7 differences between them of over 0.2 eV (0.61 on average) were 25% off, and 100% had the right sign. So rev-vdW-DF2 missed our pass mark (0.2 eV and 25%, with differences under 50% off and 85% right in sign). Trends between faces are barely tested. No measured case had a halogen, a precursor or a large ligand, or was on Mo or a compound. In all 26 whole reactions that were checked against tabulated enthalpies (of metal halides, carbonyls and RuO₄), all four methods put the way from the gaseous precursor to the film too far uphill, by a mean 1.6 to 1.9 eV a molecule (47% to 57% of the mean size). Their spread doesn't show this error, and how it's shared among the steps is unknown."], "members": [{"member": "Cu(111)", "rev-vdW-DF2": 0.05, "r²SCAN+rVV10": 0.33, "optB88-vdW": 0.02, "RPBE": -0.3}, {"member": "η₂-CuAl(001)", "rev-vdW-DF2": 0.13, "r²SCAN+rVV10": 0.39, "optB88-vdW": 0.08, "RPBE": 0.16}, {"member": "θ-CuAl₂(001)", "note": "Cu* moves distant atoms of the slab by up to 0.63 Å, so its energy may include a change of the face itself.", "rev-vdW-DF2": -0.16, "r²SCAN+rVV10": -0.4, "optB88-vdW": -0.16, "RPBE": 0.34}, {"member": "θ-CuAl₂(101)", "rev-vdW-DF2": 0.56, "r²SCAN+rVV10": 0.71, "optB88-vdW": 0.58, "RPBE": 0.3}], "agreement": {"margin": 0.05, "all methods but RPBE": {"on_each_member's_sign": {"agree": 3, "disagree": 0, "too_close_to_tell": 1}, "on_each_pair's_order": {"agree": 6, "disagree": 0}}, "all methods": {"on_each_member's_sign": {"agree": 2, "disagree": 2}, "on_each_pair's_order": {"agree": 3, "disagree": 2, "too_close_to_tell": 1}}, "r²SCAN+rVV10 against rev-vdW-DF2": {"on_each_member's_sign": {"agree": 3, "disagree": 0, "too_close_to_tell": 1}, "on_each_pair's_order": {"agree": 6, "disagree": 0}, "mean_difference": 0.112, "mean_absolute_difference_as_percent_of_the_mean_size": 103.3, "mean_absolute_difference_in_changes_between_members_as_percent_of_their_mean_size": 74.6}, "optB88-vdW against rev-vdW-DF2": {"on_each_member's_sign": {"agree": 3, "disagree": 0, "too_close_to_tell": 1}, "on_each_pair's_order": {"agree": 6, "disagree": 0}, "mean_difference": -0.015, "mean_absolute_difference_as_percent_of_the_mean_size": 11.1, "mean_absolute_difference_in_changes_between_members_as_percent_of_their_mean_size": 10.7}, "RPBE against rev-vdW-DF2": {"on_each_member's_sign": {"agree": 2, "disagree": 1, "too_close_to_tell": 1}, "on_each_pair's_order": {"agree": 3, "disagree": 2, "too_close_to_tell": 1}, "mean_difference": -0.02, "mean_absolute_difference_as_percent_of_the_mean_size": 126.7, "mean_absolute_difference_in_changes_between_members_as_percent_of_their_mean_size": 126.8}}}, {"quantity": "the barrier, as the rise from the reactants to the highest of them, the top and the products, in eV", "methods_and_checks": ["Plane-wave PAW DFT. rev-vdW-DF2 made the structures and vibrations, from starts that learned potentials proposed, and r²SCAN+rVV10, optB88-vdW and RPBE are single points on those structures. optB88-vdW is close kin to rev-vdW-DF2, so their agreement shows little, and RPBE has no dispersion, so it binds large fragments too weakly. A star marks what is adsorbed. Each fragment is alone in its cell on a clean face, where a film that grows is crowded and rough. Energies are electronic, with no zero-point energy unless they say so. Against 15 barriers of small molecules on Ru, Rh, Ir and NiAl, derived from measurements (three are those of functionals that match molecular beams, one of them RPBE), the mean absolute error was 0.41 eV (46% of the mean size) in rev-vdW-DF2, 0.50 (55%) in r²SCAN+rVV10, 0.35 (39%) in optB88-vdW and 0.16 (18%) in RPBE. On average rev-vdW-DF2 put the 7 from the gas 0.56 eV (77%) too low, the 5 splittings on the surface 0.29 eV (31%) too low and the 3 recombinations 0.28 eV (22%) too high. In rev-vdW-DF2, 29 differences between them of over 0.2 eV (0.87 on average) were 58% off, and 86% had the right sign. So rev-vdW-DF2 missed our pass mark (0.2 eV and 25%, with differences under 50% off and 85% right in sign). RPBE met it. Trends between faces are barely tested. No measured case had a halogen, a precursor or a large ligand, or was on Mo or a silicide. In all 26 whole reactions that were checked against tabulated enthalpies (of metal halides, carbonyls and RuO₄), all four methods put the way from the gaseous precursor to the film too far uphill, by a mean 1.6 to 1.9 eV a molecule (47% to 57% of the mean size). Their spread doesn't show this error, and how it's shared among the steps is unknown."], "members": [{"member": "Cu(111)", "rev-vdW-DF2": 0.77, "r²SCAN+rVV10": 0.94, "optB88-vdW": 0.79, "RPBE": 0.68}, {"member": "η₂-CuAl(001)", "rev-vdW-DF2": 1.39, "r²SCAN+rVV10": 1.58, "optB88-vdW": 1.46, "RPBE": 1.42}, {"member": "θ-CuAl₂(001)", "note": "On the lowest proposed path DFT couldn't converge this step's saddle, so the barrier is only an estimate, which may be too high or too low. Cu* moves distant atoms of the slab by up to 0.63 Å, so its energy may include a change of the face itself. The top moves an atom of the slab by 0.84 Å, so it doesn't simply lie on the face as that was cut. ", "rev-vdW-DF2": 1.1, "r²SCAN+rVV10": 0.97, "optB88-vdW": 1.2, "RPBE": 1.34}, {"member": "θ-CuAl₂(101)", "rev-vdW-DF2": 1.31, "r²SCAN+rVV10": 1.47, "optB88-vdW": 1.37, "RPBE": 1.28}], "agreement": {"margin": 0.05, "all methods but RPBE": {"on_each_member's_sign": {"agree": 4, "disagree": 0}, "on_each_pair's_order": {"agree": 5, "disagree": 0, "too_close_to_tell": 1}}, "all methods": {"on_each_member's_sign": {"agree": 4, "disagree": 0}, "on_each_pair's_order": {"agree": 4, "disagree": 1, "too_close_to_tell": 1}}, "r²SCAN+rVV10 against rev-vdW-DF2": {"on_each_member's_sign": {"agree": 4, "disagree": 0}, "on_each_pair's_order": {"agree": 5, "disagree": 0, "too_close_to_tell": 1}, "mean_difference": 0.0975, "mean_absolute_difference_as_percent_of_the_mean_size": 14.2, "mean_absolute_difference_in_changes_between_members_as_percent_of_their_mean_size": 46.9}, "optB88-vdW against rev-vdW-DF2": {"on_each_member's_sign": {"agree": 4, "disagree": 0}, "on_each_pair's_order": {"agree": 6, "disagree": 0}, "mean_difference": 0.0625, "mean_absolute_difference_as_percent_of_the_mean_size": 5.5, "mean_absolute_difference_in_changes_between_members_as_percent_of_their_mean_size": 12.1}, "RPBE against rev-vdW-DF2": {"on_each_member's_sign": {"agree": 4, "disagree": 0}, "on_each_pair's_order": {"agree": 5, "disagree": 1}, "mean_difference": 0.0375, "mean_absolute_difference_as_percent_of_the_mean_size": 8.5, "mean_absolute_difference_in_changes_between_members_as_percent_of_their_mean_size": 50.7}}}]}